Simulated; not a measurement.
{"formula": "MgHf2Cu2", "space_group": "P4/mbm", "property": "orbital make-up of the electronic states", "method": {"name": "r²SCAN, with Löwdin's projections of the states", "program": "our DFT code", "known_error": "In our tests on 61 crystals, our DFT code and VASP agreed within 0.05 eV on a centre and 1 point on a share nine times in ten, but another choice of orbitals often changes a share by 10 to 60% of itself, and typically moves a centre by 0.1 eV, or by 0.3 for an early metal's d and 0.7 for a metal's p."}, "notes": ["Our DFT code projects the states on free atoms' orbitals, made orthogonal by Löwdin's method, and our own script averages over energy, so counts and shares are approximate.", "A shell's centre is the mean energy of the middle 80% of its filled states, over all its element's atoms, and its marks are the means around their 10% and 90% points. Its count includes its share of the bonds, so a formally empty shell has one too.", "Energies are from the Fermi level, and states are counted down to −12 eV, or −17 for Hf 5d. A shell may have gaps between its marks, so its centre is a mean and needn't be a level. Weight in a distant band can pull a mark far out, and the centre too.", "Densities of states are of both spins, and are converged to about 5%, except beside narrow peaks and in dips. Those at the Fermi level are averaged over about 0.1 eV, so beside a steep edge they take in its tail.", "The rest of the states lies in shells that aren't named, such as most elements' outer s, or in no orbital, as between the atoms. Most metals' empty p shells aren't projected on, so their neighbours' counts and shares take in part of that weight.", "These states are calculated without spin–orbit coupling, which would split Hf 5d."], "structure": {"cell": {"a": 7.17, "c": 3.409}, "sites": [["Mg", "2a", 0, 0, 0], ["Hf", "4h", 0.1673, 0.6673, 0.5], ["Cu", "4g", 0.3743, 0.8743, 0]], "relaxed_in": "r²SCAN", "starting_structure": "a calculated one from the Alexandria database"}, "values": {"filled_shells": {"Hf 5d": {"electrons_per_atom": 3.3, "centre_eV": -2.04, "lower_mark_eV": -4.7, "upper_mark_eV": -0.3}, "Cu 3d": {"electrons_per_atom": 9.6, "centre_eV": -3.83, "lower_mark_eV": -4.5, "upper_mark_eV": -3.1}}, "states_at_the_fermi_level_per_eV_per_atom": 0.69, "mean_states_per_eV_per_atom_in_ranges_from_the_fermi_level": {"−1.5 to 0 eV": 0.68, "−0.3 to 0 eV": 0.69, "0 to 0.3 eV": 0.65, "0 to 1.5 eV": 0.57}, "shares_at_the_fermi_level_percent": {"Hf 5d": 73, "Cu 3d": 9, "the rest": 19}, "states_at_the_fermi_level_per_eV_per_atom_of_its_element": {"Hf 5d": 1.25, "Cu 3d": 0.15}}, "ground_state": {"method": "r²SCAN", "program": "our DFT code", "energy_above_hull_meV_per_atom": 37, "magnetic_order": "none"}, "notes_on_the_results": {"notes": ["Within 1.5 eV of the Fermi level the density of states, per eV and atom and averaged over about 0.1 eV, is highest (0.94) at −0.55 eV. It stays above half of that from −1.13 to +0.93 eV. Within 1.5 eV of the Fermi level it is lowest (0.26) at +1.15 eV."]}, "run_times": {"this_property": ["Our DFT code, r²SCAN single point with density of states (10 atoms, 250 k-points, 1,539-point k-mesh for the density of states): 18 s on 16 vCPUs (AMD EPYC)."]}}